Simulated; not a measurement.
{"series": "surface segregation, as the crystal changes (dopant: Sb; face: (111)-2×2 with adatoms; cover: none)", "what_changes": "the crystal", "about": "These values are gathered from the members' own records, and the series may have further members that aren't given here. A pair of members is compared in the methods that have both. The methods disagree on it if two put it in opposite orders, each by more than any stated margin, and it's otherwise too close to tell if one is within that margin. Signs are counted likewise. A percentage is null where the mean size is within the margin. Agreement between methods doesn't show that they're right.", "quantities": [{"quantity": "the segregation energy from a deep layer to the lowest site in the outermost layer of the atoms that it replaces, with any cover left in place, in eV", "methods_and_checks": ["Plane-wave PAW DFT on slabs in the DFT code, with no zero-point terms. The structures were relaxed with r²SCAN+rVV10, and any other method is a single point on those. This sort of step missed our check against measurements. Against 6 measured segregation enthalpies on Si(001) and Ge(001), r²SCAN+rVV10 was off by 0.29 eV on average (53% of their mean size), and too low in 4. On the same structures the error was 0.30 eV (53%) in HSE06-D3(BJ), 0.26 eV (47%) in rev-vdW-DF2, 0.28 eV (51%) in RPBE. Of 9 differences over 0.3 eV between those cases, r²SCAN+rVV10 had the right sign in 8, and was off by 0.39 eV (72%) on average. The references are all one laboratory's, from growth that may not have reached equilibrium, and no compound was checked. RPBE has no dispersion term, so can put a state that dispersion binds, as it does a large adsorbed molecule, far too high. The methods' agreement is therefore also counted without it. "], "members": [{"member": "Ge", "note": "Its own record lists a doubt.", "r²SCAN+rVV10": -1.09, "HSE06-D3(BJ)": -0.93, "rev-vdW-DF2": -0.97, "RPBE": -0.99}, {"member": "Si", "note": "Its own record lists a doubt. Its deep reference's carrier lies at the surface, so the value depends on that depth.", "r²SCAN+rVV10": -1.55, "HSE06-D3(BJ)": -1.38, "rev-vdW-DF2": -1.6, "RPBE": -1.62}], "agreement": {"margin": 0.03, "all methods but RPBE": {"on_each_member's_sign": {"agree": 2, "disagree": 0}, "on_each_pair's_order": {"agree": 1, "disagree": 0}}, "all methods": {"on_each_member's_sign": {"agree": 2, "disagree": 0}, "on_each_pair's_order": {"agree": 1, "disagree": 0}}, "HSE06-D3(BJ) against r²SCAN+rVV10": {"on_each_member's_sign": {"agree": 2, "disagree": 0}, "on_each_pair's_order": {"agree": 1, "disagree": 0}, "mean_difference": 0.165, "mean_absolute_difference_as_percent_of_the_mean_size": 12.5, "mean_absolute_difference_in_changes_between_members_as_percent_of_their_mean_size": 2.2}, "rev-vdW-DF2 against r²SCAN+rVV10": {"on_each_member's_sign": {"agree": 2, "disagree": 0}, "on_each_pair's_order": {"agree": 1, "disagree": 0}, "mean_difference": 0.035, "mean_absolute_difference_as_percent_of_the_mean_size": 6.4, "mean_absolute_difference_in_changes_between_members_as_percent_of_their_mean_size": 37.0}, "RPBE against r²SCAN+rVV10": {"on_each_member's_sign": {"agree": 2, "disagree": 0}, "on_each_pair's_order": {"agree": 1, "disagree": 0}, "mean_difference": 0.015, "mean_absolute_difference_as_percent_of_the_mean_size": 6.4, "mean_absolute_difference_in_changes_between_members_as_percent_of_their_mean_size": 37.0}}}, {"quantity": "the segregation energy from a deep layer to the lowest site in the second outermost layer of the atoms that it replaces, with any cover left in place, in eV", "methods_and_checks": ["Plane-wave PAW DFT on slabs in the DFT code, with no zero-point terms. The structures were relaxed with r²SCAN+rVV10, and any other method is a single point on those. This sort of step missed our check against measurements. Against 6 measured segregation enthalpies on Si(001) and Ge(001), r²SCAN+rVV10 was off by 0.29 eV on average (53% of their mean size), and too low in 4. On the same structures the error was 0.30 eV (53%) in HSE06-D3(BJ), 0.26 eV (47%) in rev-vdW-DF2, 0.28 eV (51%) in RPBE. Of 9 differences over 0.3 eV between those cases, r²SCAN+rVV10 had the right sign in 8, and was off by 0.39 eV (72%) on average. The references are all one laboratory's, from growth that may not have reached equilibrium, and no compound was checked. RPBE has no dispersion term, so can put a state that dispersion binds, as it does a large adsorbed molecule, far too high. The methods' agreement is therefore also counted without it. "], "members": [{"member": "Ge", "note": "Its own record lists a doubt.", "r²SCAN+rVV10": -1.16, "HSE06-D3(BJ)": -1.04, "rev-vdW-DF2": -0.96, "RPBE": -0.97}, {"member": "Si", "note": "Its own record lists a doubt. Its deep reference's carrier lies at the surface, so the value depends on that depth.", "r²SCAN+rVV10": -1.6, "HSE06-D3(BJ)": -1.44, "rev-vdW-DF2": -1.54, "RPBE": -1.56}], "agreement": {"margin": 0.03, "all methods but RPBE": {"on_each_member's_sign": {"agree": 2, "disagree": 0}, "on_each_pair's_order": {"agree": 1, "disagree": 0}}, "all methods": {"on_each_member's_sign": {"agree": 2, "disagree": 0}, "on_each_pair's_order": {"agree": 1, "disagree": 0}}, "HSE06-D3(BJ) against r²SCAN+rVV10": {"on_each_member's_sign": {"agree": 2, "disagree": 0}, "on_each_pair's_order": {"agree": 1, "disagree": 0}, "mean_difference": 0.14, "mean_absolute_difference_as_percent_of_the_mean_size": 10.1, "mean_absolute_difference_in_changes_between_members_as_percent_of_their_mean_size": 9.1}, "rev-vdW-DF2 against r²SCAN+rVV10": {"on_each_member's_sign": {"agree": 2, "disagree": 0}, "on_each_pair's_order": {"agree": 1, "disagree": 0}, "mean_difference": 0.13, "mean_absolute_difference_as_percent_of_the_mean_size": 9.4, "mean_absolute_difference_in_changes_between_members_as_percent_of_their_mean_size": 31.8}, "RPBE against r²SCAN+rVV10": {"on_each_member's_sign": {"agree": 2, "disagree": 0}, "on_each_pair's_order": {"agree": 1, "disagree": 0}, "mean_difference": 0.115, "mean_absolute_difference_as_percent_of_the_mean_size": 8.3, "mean_absolute_difference_in_changes_between_members_as_percent_of_their_mean_size": 34.1}}}]}